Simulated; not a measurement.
{"film": "amorphous As₂Se₃", "guest": "In", "charge": "+1", "method": "Plane-wave PAW DFT in our DFT code, at Γ, in fixed periodic cells with one added atom of the guest. Many starts were proposed by a learned potential, and r²SCAN found every structure here, with a cutoff of 330 eV, coarse grids and a held total spin. Energies are single points at those structures, with a free spin and the program's search for lower electronic states, in r²SCAN, r²SCAN+rVV10 and PBEsol at 570 eV, and in HSE06 and DD-PBE0 at 510 eV. (The cutoffs are smooth, and the program's warnings quote their upper ends, 10% higher.) Another method may prefer another site, spin or path than r²SCAN's. DD-PBE0 is PBE0 with 1/ε∞ of exact exchange, here 0.13. A full shell with a wide gap was tested for a magnetic state only in r²SCAN. There is no spin–orbit coupling, and no thermal or zero-point term. A cell's highest filled and lowest empty Kohn–Sham levels are given where they lie at the guest, shifted for its images, which can put them outside the gap.", "cells": "The film is modelled by 6 periodic cells, with no surface, which were chosen from 10 for a low energy and a wide gap. First a learned NEP potential quenched them from the melt at a median rate of about 0.5 K/ps under 0.3 GPa, and the learned PET-MAD-S 1.6 annealed those. r²SCAN, in an earlier build of our DFT code, then aged each by keeping whichever of over 100 local disturbances lowered it, and r²SCAN+rVV10 relaxed it to zero stress. This record uses 2 of them.", "check_against_measurements": "r²SCAN's barriers of Ag⁺ and Au⁺ are 33% and 23% under tracers' 0.89 and 1.15 eV in bulk glass (Süptitz and Willert, phys. stat. sol. (a), 1975). In the method's main check, which it missed, singly charged ions' barriers in SiO₂ and As₂Se₃ were about a quarter too low.", "known_errors": "Cells' barriers scatter by a median 21% of their mean. A missed chain leaves a barrier too high, and a missed site too low. Searched twice as hard from another seed, 11 barriers under 2.8 eV moved by a mean of 7% (37% at worst). Higher ones are usually too high: 11 moved by a mean of 12% (39% at worst), mostly downwards. The RPA, at r²SCAN's structures, differed from 113 full shells' barriers by a mean of 4%, and VASP's r²SCAN from 14 barriers by 1%. In cells four times as large, 9 barriers at charge +1 moved by a mean of 1.4%, and 3 other saddles weren't found again. Real films have rarer and deeper traps, and other defects, than a few small cells do.", "film_alone": {"atoms_in_a_cell": {"As": 42, "Se": 63}, "density_g_per_cm3": 4.47, "r²SCAN_permittivity_at_Γ_as_a_median_of_three_cells": {"static": 10.57, "optical": 7.47}, "gap_at_Γ_eV": {"r²SCAN": 1.52, "r²SCAN+rVV10": 1.5, "PBEsol": 1.23, "HSE06": 2.0, "DD-PBE0": 2.0}, "flaws_summed_over_these_cells": {"As with 4 bonds": 1, "Se with 3 bonds": 2, "Se with 1 bonds": 1}}, "definitions": "A cell's barrier is the highest top on the lowest chain of hops found that takes the guest from its lowest site to a site at least 10 Å away, and counts from the lowest site. The search, in r²SCAN, pulled the guest from the low sites in many directions, ran elastic bands between some of them, converged the saddles that mattered, and relaxed to both sides of each. The other methods were run only at the first site and r²SCAN's one or two highest tops, so they can miss their own highest. It's that atom's own barrier, with no field and no other defect. The charge is the whole cell's, and the barrier has no correction for its images. The film's strain energy is that of its atoms as they stand, with the guest taken away, over the untouched film. Its lasting change compares the last site with the first, each emptied and relaxed. Two of the film's atoms count as bonded up to 0.33 Å over their covalent radii's sum, unless both are Si, Ge, B or P and they share two or more N, O or C neighbours. A bond is listed as broken or made only if their distance also changes by over 0.5 Å, and a metal's contacts with metals, Si or Ge aren't listed.", "this_charge's_mean_energy_over_the_stablest_at_mid-gap_eV": {"r²SCAN": 0.0, "HSE06": 0.0}, "mean_barrier_eV": {"r²SCAN": 1.63, "r²SCAN+rVV10": 1.62, "PBEsol": 1.39, "HSE06": 1.7, "DD-PBE0": 1.57}, "methods_spread_percent_of_r²SCAN's": 19, "methods_agree_on_the_cells'_order": true, "rates": {"about": "log₁₀ of the rate a second of such a move, from each method's mean barrier, with an assumed prefactor of 10¹³ a second, no field, and the film and the charge unchanged. An error of 0.2 eV is 1.5 powers of ten at 400 °C.", "100 °C": {"r²SCAN": -9.0, "r²SCAN+rVV10": -8.9, "PBEsol": -5.8, "HSE06": -10.0, "DD-PBE0": -8.2, "r²SCAN's_slowest_and_fastest_cells": [-10.8, -7.1]}, "400 °C": {"r²SCAN": 0.8, "r²SCAN+rVV10": 0.9, "PBEsol": 2.6, "HSE06": 0.3, "DD-PBE0": 1.2, "r²SCAN's_slowest_and_fastest_cells": [-0.2, 1.8]}}, "by_cell": {"cell 1": {"search": "198 pulls and 7 bands met 149 sites and 26 converged saddles, in 12,668 force calls, of which the last 3,990 gained little or nothing.", "barrier_eV": {"r²SCAN": 1.49, "r²SCAN+rVV10": 1.47, "PBEsol": 1.22, "HSE06": 1.59, "DD-PBE0": 1.42}, "r²SCAN": {"lowest_site": {"film's_bonds_changed": {"broken": {"As–Se": 2, "Se–Se": 1}, "made": {"As–Se": 3}}, "neighbours_Å": "Se 2.56, Se 2.58, Se 2.65, Se 2.71", "guest's_Bader_charge_e": 1.1, "cell's_moment_μB": 0, "film's_strain_energy_eV": 1.91, "atoms_within_3.6_Å_of_the_guest_xyz": "Se -0.77 -0.13 2.44; Se 2.40 0.29 -0.91; Se -0.26 -2.20 -1.46; Se -1.14 2.43 -0.38; Se 2.08 -2.02 1.72; Se -3.18 -0.15 -1.45"}, "highest_top": {"distance_from_the_lowest_site_Å": 4.8, "film's_bonds_changed_since_then": {"broken": {"As–Se": 5}, "made": {"As–Se": 4}}, "neighbours_Å": "Se 2.56, Se 2.60, As 2.80, Se 2.95", "guest's_Bader_charge_e": 1.08, "cell's_moment_μB": 0, "film's_strain_energy_eV": 2.83, "atoms_within_3.6_Å_of_the_guest_xyz": "Se 0.07 0.04 -2.56; Se -0.05 2.42 0.95; As 2.20 -1.46 0.92; Se -2.93 0.10 -0.38; Se -1.39 -2.77 -1.01; Se 3.13 1.01 -0.55; Se -1.25 0.00 3.11; As -2.09 -0.93 -2.46"}, "hops": [{"top_eV": 1.49, "neighbours_at_the_top_Å": "Se 2.56, Se 2.60, As 2.80, Se 2.95", "next_site_eV": 0.78, "neighbours_there_Å": "Se 2.59, Se 2.60, Se 2.65, Se 2.69", "guest_moves_Å": 5.6, "film's_largest_move_Å": 1.5, "lesser_sites_passed": 3}, {"top_eV": 1.34, "top_is": "the highest point of a pull or a band, as no saddle converged", "neighbours_at_the_top_Å": "Se 2.58, Se 2.60, Se 2.70, Se 2.75, As 3.18", "next_site_eV": 0.91, "neighbours_there_Å": "Se 2.62, Se 2.63, Se 2.67, Se 2.74", "guest_moves_Å": 2.2, "film's_largest_move_Å": 0.8}, {"top_eV": 1.45, "neighbours_at_the_top_Å": "Se 2.60, Se 2.60, Se 2.66, Se 2.76", "next_site_eV": 0.78, "neighbours_there_Å": "Se 2.59, Se 2.59, Se 2.65, Se 2.73", "guest_moves_Å": 1.1, "film's_largest_move_Å": 1.4, "lesser_sites_passed": 2}, {"top_eV": 1.21, "neighbours_at_the_top_Å": "Se 2.53, Se 2.56, Se 2.67, Se 2.97", "next_site_eV": 0.51, "neighbours_there_Å": "Se 2.57, Se 2.57, Se 2.78, Se 2.81", "guest_moves_Å": 4.0, "film's_largest_move_Å": 1.3, "lesser_sites_passed": 3}, {"top_eV": 1.35, "top_is": "the highest point of a pull or a band, as no saddle converged", "neighbours_at_the_top_Å": "Se 2.56, Se 2.57, Se 2.63, Se 2.71", "next_site_eV": 0.61, "neighbours_there_Å": "Se 2.57, Se 2.60, Se 2.68, Se 2.92, Se 2.96", "guest_moves_Å": 0.7, "film's_largest_move_Å": 3.0, "lesser_sites_passed": 1}, {"top_eV": 1.46, "neighbours_at_the_top_Å": "Se 2.59, Se 2.60, Se 2.87, Se 2.96, Se 3.09", "next_site_eV": 0.57, "neighbours_there_Å": "Se 2.57, Se 2.58, Se 2.63, Se 2.81", "guest_moves_Å": 2.8, "film's_largest_move_Å": 2.7}], "film's_bonds_changed_at_the_end": {"broken": {"As–Se": 4}, "made": {"As–Se": 6}}, "lasting_change_in_the_film_eV": 1.72}}, "cell 2": {"search": "141 pulls and 6 bands met 116 sites and 17 converged saddles, in 9,592 force calls, of which the last 4,015 gained little or nothing.", "barrier_eV": {"r²SCAN": 1.76, "r²SCAN+rVV10": 1.77, "PBEsol": 1.56, "HSE06": 1.81, "DD-PBE0": 1.72}, "r²SCAN": {"lowest_site": {"film's_bonds_changed": {"broken": {"As–Se": 6}, "made": {"As–Se": 5, "As–As": 1}}, "neighbours_Å": "Se 2.58, Se 2.61, Se 2.61, Se 2.74", "guest's_Bader_charge_e": 1.12, "cell's_moment_μB": 0, "film's_strain_energy_eV": 1.95, "atoms_within_3.6_Å_of_the_guest_xyz": "Se 0.39 -2.38 -0.92; Se -2.07 1.12 1.13; Se 1.87 0.82 -1.62; Se 1.68 0.39 2.13; Se -2.11 0.58 -2.49; As -2.19 -1.63 2.03"}, "highest_top": {"distance_from_the_lowest_site_Å": 5.9, "film's_bonds_changed_since_then": {"broken": {"As–Se": 4, "As–As": 1}, "made": {"As–Se": 3}}, "neighbours_Å": "Se 2.54, As 2.63, Se 2.67", "guest's_Bader_charge_e": 0.96, "cell's_moment_μB": 0, "film's_strain_energy_eV": 2.43, "atoms_within_3.6_Å_of_the_guest_xyz": "Se -0.64 1.82 1.66; As -1.36 -2.15 0.65; Se 1.82 0.46 -1.90; As -2.45 1.50 -1.67; Se 3.12 -0.16 1.27; Se -0.01 -2.19 2.63"}, "hops": [{"top_eV": 0.69, "neighbours_at_the_top_Å": "Se 2.54, Se 2.59, Se 2.80, Se 2.86, Se 3.16", "next_site_eV": 0.21, "neighbours_there_Å": "Se 2.58, Se 2.69, Se 2.69, Se 2.75, Se 2.90", "guest_moves_Å": 3.0, "film's_largest_move_Å": 1.7}, {"top_eV": 1.18, "neighbours_at_the_top_Å": "Se 2.52, Se 2.64, As 2.73, Se 2.95", "next_site_eV": 0.97, "neighbours_there_Å": "Se 2.57, Se 2.70, As 2.78, Se 2.81", "guest_moves_Å": 2.5, "film's_largest_move_Å": 0.9}, {"top_eV": 1.43, "neighbours_at_the_top_Å": "Se 2.62, Se 2.72, As 2.88, Se 2.91, As 3.11, As 3.16", "next_site_eV": 0.96, "neighbours_there_Å": "Se 2.53, Se 2.59, Se 2.67, Se 2.71", "guest_moves_Å": 0.4, "film's_largest_move_Å": 2.6}, {"top_eV": 1.76, "neighbours_at_the_top_Å": "Se 2.54, As 2.63, Se 2.67", "next_site_eV": 0.84, "neighbours_there_Å": "Se 2.63, Se 2.68, Se 2.68, Se 2.85, Se 2.96", "guest_moves_Å": 5.8, "film's_largest_move_Å": 2.7, "lesser_sites_passed": 3}, {"top_eV": 1.34, "neighbours_at_the_top_Å": "Se 2.60, Se 2.62, Se 2.73, Se 2.75, Se 3.10", "next_site_eV": 0.64, "neighbours_there_Å": "Se 2.61, Se 2.63, Se 2.64, Se 2.73", "guest_moves_Å": 2.0, "film's_largest_move_Å": 1.5, "lesser_sites_passed": 1}, {"top_eV": 1.56, "neighbours_at_the_top_Å": "Se 2.53, Se 2.56, As 2.78, Se 2.92", "next_site_eV": 1.49, "neighbours_there_Å": "Se 2.49, Se 2.52, Se 2.60, As 3.20", "guest_moves_Å": 2.6, "film's_largest_move_Å": 1.2}], "film's_bonds_changed_at_the_end": {"broken": {"As–Se": 5}, "made": {"As–Se": 5}}, "lasting_change_in_the_film_eV": -0.38}}}, "doubts": ["Some of these results are doubtful; see the notes after them."], "notes_on_the_results": {"doubts": ["At the lowest site in cell 1, the guest binds to or undoes a flaw of the cell's own (As with 4 bonds, Se with 3 bonds), which may hold some of the charge, and may be rarer in a real film.", "In cell 1 the guest leaves the film damaged, so a lower way probably exists, which may be a collective one.", "At the lowest site in cell 2, the guest binds to or undoes a flaw of the cell's own (Se with 1 bonds, Se with 3 bonds), which may hold some of the charge, and may be rarer in a real film."]}, "run_times": ["further relaxations at one charge, in r²SCAN at the searches' cutoff, in our DFT code, 2 runs (106 atoms): 96 to 98 s each on one H100.", "a stretch of the search for hops, in r²SCAN at the searches' cutoff, in our DFT code, 2 runs (106 atoms): 979 to 1,367 s each on one H100.", "single points in r²SCAN, with the search for lower states, in our DFT code, 8 runs (105 to 106 atoms): 190 to 4,399 s each on 8 vCPUs (AMD EPYC 9755).", "single points in r²SCAN, then r²SCAN+rVV10, then PBEsol, with the search for lower states, in our DFT code, 6 runs (106 atoms): 226 to 689 s each on 8 vCPUs (AMD EPYC 9755).", "single points in HSE06, then DD-PBE0, with the search for lower states, in our DFT code, 6 runs (106 atoms): 29 to 64 s each on one H100.", "relaxations of the film with the guest taken out, in r²SCAN at the searches' cutoff, in our DFT code, 2 runs (105 atoms): 497 to 910 s each on 4 vCPUs (AMD EPYC 9755)."]}